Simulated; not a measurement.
{"formula": "TlIn3F10", "space_group": "Pmma", "property": "elastic stiffness", "method": {"name": "r²SCAN, from the stresses under strains of about 1% with the atoms relaxed, at 0 K", "program": "dft", "known_error": "In our tests of r²SCAN on semiconductors and insulators without moments, the bulk modulus was typically 6% from the measured one (167 crystals), and the shear modulus 4%, mostly too high (57)."}, "notes": ["The constants are the independent ones, in Voigt's notation, with x along a and y in the plane of a and b.", "The first three moduli are a polycrystal's, as Hill's means of Reuss's and Voigt's bounds, and they give the sound speeds and the Debye temperature. The hydrostatic bulk modulus is a single crystal's, in the limit of zero pressure. The minimum conductivity is Cahill's estimate of what vibrations alone would carry in the same solid fully disordered, at high temperature, and isn't the crystal's.", "An elastically stable crystal can still have unstable vibrations.", "The values leave out spin–orbit coupling.", "The remaining notes are on the crystal's structure and ground state.", "Without spin–orbit coupling, the gap in r²SCAN of a halide of Tl or Pb is typically about 10% too narrow."], "caution": "Some of these results are doubtful; see the notes after them.", "structure": {"cell": {"a": 7.984, "b": 7.806, "c": 6.648}, "sites": [["Tl", "2e", 0.25, 0, 0.0098], ["In", "2b", 0, 0.5, 0], ["In", "4h", 0, 0.2302, 0.5], ["F", "2d", 0, 0.5, 0.5], ["F", "2f", 0.25, 0.5, 0.9034], ["F", "4i", 0.0425, 0, 0.3242], ["F", "4k", 0.25, 0.2181, 0.5869], ["F", "8l", 0.0608, 0.3017, 0.1948]], "relaxed_in": "r²SCAN", "starting_structure": "a calculated one from the Materials Cloud three-dimensional crystals database, as copied in the data set Massive Atomic Diversity"}, "values": {"bulk_modulus_GPa": 49.0, "shear_modulus_GPa": 26.2, "young_modulus_GPa": 66.8, "poisson_ratio": 0.27, "elastically_stable": true, "elastic_constants_GPa": {"C11": 112, "C12": 3.9, "C13": 0.1, "C22": 182, "C23": 51.2, "C33": 77.1, "C44": 29.3, "C55": 13.0, "C66": 11.9}, "density_g_per_cm3": 5.92, "hydrostatic_bulk_modulus_GPa": 44.5, "bulk_modulus_bounds_GPa": [44.5, 53.5], "shear_modulus_bounds_GPa": [20.5, 31.9], "universal_anisotropy_index": 3.0, "bulk_over_shear_modulus": 1.87, "young_moduli_along_x_y_z_GPa": [112, 147, 62.6], "linear_compressibilities_along_x_y_z_per_TPa": [8.82, 2.05, 11.6], "longitudinal_sound_speed_km_per_s": 3.77, "transverse_sound_speed_km_per_s": 2.1, "mean_sound_speed_km_per_s": 2.34, "debye_temperature_K": 284, "minimum_lattice_thermal_conductivity_W_per_m_K": 0.74}, "ground_state": {"method": "r²SCAN", "program": "dft", "energy_above_hull_meV_per_atom": 0, "magnetic_order": "none"}, "notes_on_the_results": {"notes": ["The crystal is so anisotropic that its polycrystal's shear modulus, and what follows from that, is only a rough guide."]}, "run_times": {"this_property": ["r²SCAN relaxation in a fixed cell for the elastic constants, 7 runs (28 atoms, 48 k-points): from 10 s (1 step) to 44 s (6 steps) on 16 vCPUs, summing to 2.9 min."]}}